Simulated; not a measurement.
{"formula": "Zr4RuZn3", "space_group": "P4/mmm", "property": "electric field gradients and quadrupole couplings", "method": {"name": "r²SCAN", "program": "dft", "known_error": "In our tests on 74 crystals, 83 quadrupole couplings of various elements lay typically 10% from the measured ones, and within 25% four times in five, though small ones can be far off."}, "notes": ["The gradients are for atoms at rest. Vzz is the tensor's principal value of largest size. A coupling is the size of eQVzz/h, for the isotope's tabulated quadrupole moment Q (Stone, IAEA, INDC(NDS)-0833, 2021). A site's number counts its element's sites in the structure's order."], "caution": "Some of these results are doubtful; see the notes after them.", "structure": {"cell": {"a": 3.3, "c": 13.281}, "sites": [["Zr", "2g", 0, 0, 0.1209], ["Zr", "2g", 0, 0, 0.3738], ["Ru", "1c", 0.5, 0.5, 0], ["Zn", "1d", 0.5, 0.5, 0.5], ["Zn", "2h", 0.5, 0.5, 0.2486]], "relaxed_in": "r²SCAN", "starting_structure": "a calculated one from the Alexandria database"}, "values": {"sites": {"Zr1": {"Vzz_1e21_V_per_m2": -0.1, "asymmetry": 0.0, "isotope": "91Zr", "quadrupole_coupling_size_MHz": 0.426, "highest_NQR_line_MHz": 0.128}, "Zr2": {"Vzz_1e21_V_per_m2": -0.31, "asymmetry": 0.0, "isotope": "91Zr", "quadrupole_coupling_size_MHz": 1.32, "highest_NQR_line_MHz": 0.397}, "Ru": {"Vzz_1e21_V_per_m2": -2.71, "asymmetry": 0.0, "isotope": "101Ru", "quadrupole_coupling_size_MHz": 30.1, "highest_NQR_line_MHz": 9.04}, "Zn1": {"Vzz_1e21_V_per_m2": 0.57, "asymmetry": 0.0, "Vzz_axis": "along c", "isotope": "67Zn", "quadrupole_coupling_size_MHz": 1.68, "highest_NQR_line_MHz": 0.505}, "Zn2": {"Vzz_1e21_V_per_m2": 1.19, "asymmetry": 0.0, "Vzz_axis": "along c", "isotope": "67Zn", "quadrupole_coupling_size_MHz": 3.51, "highest_NQR_line_MHz": 1.05}}}, "ground_state": {"method": "r²SCAN", "program": "dft", "energy_above_hull_meV_per_atom": 16, "magnetic_order": "none"}, "notes_on_the_results": {"notes": ["At Zr1, Zr2 and Ru, a coarser mesh of k-points may change the gradient by up to a quarter, or by 0.04 × 10²¹ V/m² where it is small."]}, "run_times": {"this_property": ["r²SCAN single point with electric field gradients (8 atoms, 2,704 k-points): 16 s on 16 vCPUs (AMD EPYC).", "r²SCAN single point with electric field gradients (8 atoms, 1,350 k-points): 41 s on 4 vCPUs (AMD EPYC).", "Together these used 7.0 vCPU-minutes."]}}